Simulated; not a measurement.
{"formula": "Ba2CoWO6", "space_group": "Fm-3m", "property": "the electronic and static permittivities, Born charges and optical vibrations at Γ", "method": {"name": "the dielectric response, starting from the crystal as relaxed in HSE06+D3", "program": "Our DFT code for the ground state", "in_general": "Perturbation theory gives the electronic permittivity and, except in most magnets, the Born charges. Where it can't take the ground state's functional, another stands in. Harmonic vibrations give the ions' part. Against measurements, r²SCAN's electronic permittivity was typically 5% off (HSE06's 2%), at worst 31% high or 66% low, and the top frequency 3%. Across 120 crystals, r²SCAN's static permittivity was typically 4% off below 20, and 21% above. Our DFT code gives the electrons' response and force constants. A repeat uses VASP. Our own scripts take slopes where runs give only forces or Berry phases, impose symmetry and sum rules, find the modes, and apply Gonze and Lee's formulas."}, "values": {"electronic_permittivity": null, "static_permittivity": null, "refractive_index": null, "birefringence": null, "lowest_optical_vibration_at_Γ_in_cm⁻¹": null, "highest_vibration_at_Γ_without_the_longitudinal_shift_in_cm⁻¹": null, "highest_vibration_at_Γ_with_the_longitudinal_shift_in_cm⁻¹": null}, "structure": {"cell": {"a": 8.03}, "sites": [["Ba", "8c", 0.25, 0.25, 0.25], ["Co", "4a", 0, 0, 0], ["W", "4b", 0.5, 0.5, 0.5], ["O", "24e", 0.262, 0, 0]], "relaxed_in": "HSE06+D3", "starting_structure": "a measured one from the Crystallography Open Database"}, "notes_on_the_results": {"notes": ["Permittivity: no result. Its electrons found their state only from a start with a U, so the response's own runs could settle in another."]}}